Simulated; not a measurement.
{"material": "amorphous SiO₂/largely crystalline HfO₂ with an oxide layer of Hg, at 3.6×10¹⁴ cations/cm²", "family": "thinner and thicker dipole layers between amorphous silica and largely crystalline hafnia", "design": {"dopant": "Hg", "codopant": null, "share": 50, "cations": 4}, "added_cations_1e14_per_cm2": {"Hg": 3.63}, "method": "Learned potentials made this structure. NEP89 quenched the two films, and PET-MAD relaxed them, and then, with every mass set to 25 u, melted the middle of the stack at 5000 K, held it at 3200 K for 4.5 ps, cooled it to 1400 K in 9 ps and then to 100 K, and relaxed it. r²SCAN at 500 eV (PAW, Γ point, dipole correction) then relaxed it for up to 12 steps, towards 0.12 eV/Å. Atoms tagged 0 stayed where the potentials put them, and those tagged 2 moved as one body. The undoped stacks' and crystalline oxides' values were calculated beforehand in the DFT code, with the same PAW files. A threshold shift is the vacuum step of a blank, which is the same stack with a layer of HfO₂, less this stack's. The blank's layer has as many cations as this one. What HSE06 adds to the blank is taken from a blank with eight. No cell was tested for whether bonds still join the silica to the hafnia.", "check_against_measurements": "At this dose the method failed its check. With La, Al and Y, mean shifts from the blank were 0.165 V off, where predicting no shift gives 0.166, though the three came out in the measured order. From the stack with no layer, which wasn't the check's zero, they were 0.05 V off. The measured values were interpolated or scaled from other doses, and the other elements and quantities are unchecked at this one. No measured shift was compared for Hg.", "limits": "There is no silicon channel, gate metal or fixed charge, and the layer was put at the interface by hand. The potentials have no explicit long-range electrostatics. PET-MAD's energies favour large dipoles more than r²SCAN's do, so it probably exaggerates differences between layers. The slab's free faces can set its gap. The melt's height is fixed by an assumed volume for each oxide, which the added thickness mostly repeats.", "note": "This is one small glass. Its step scatters from glass to glass by 0.6 to 1.2 V, depending on the layer, so only the mean of many is a prediction. A state's shares are as the DFT code divides it among the atoms, and another division would give other shares.", "zero_of_the_shifts": "The blank only adds HfO₂ to HfO₂, which should shift nothing, yet its vacuum step lies 0.21 ± 0.05 V from that of the stack with no layer, for an unknown cause. So the zero of these shifts is unsure by about that much, and those from the blank were mostly more negative than the measured ones.", "threshold_shift_of_all_cells_V": {"mean": -0.625, "standard_error": 0.087, "cells": 96, "mean_from_the_stack_with_no_layer": -0.365}, "r2SCAN": {"vacuum_step_hafnia_less_silica_eV": -0.97, "slab_gap_eV": 2.724, "highest_filled_state_shares": {"Si": 0.0, "O": 0.95, "Hf": 0.05, "Hg": 0.0}, "lowest_empty_state_shares": {"Si": 0.03, "O": 0.48, "Hf": 0.09, "Hg": 0.4}, "threshold_shift_V": -1.003, "largest_force_left_eV_per_angstrom": 0.067, "dopants": {"Hg": {"effective_coordination_number": 2.04, "oxygen_bond_angstrom": 2.019, "share_of_its_oxygens_on_Si": 0.5, "share_of_its_oxygens_on_Hf": 0.62}}, "Si_O_Si_bridges": 38, "oxygens_on_one_Si": 20, "O_O_bonds": 0}, "structure_from_the_learned_potentials": {"cell_angstrom": [10.5, 10.5, 28.0], "elements": "Si O O O O O Si Si Si O O Si O O O O Si O Si O O Si Si O O O Si O O Si O O Si Si O Si O Si O O Si Si Si O O O O O Si O O O O O O O O O Si O O O Si O Si O Si O O O Si O Hf Hf Hf O O O O O O O O O O O O Hf Hf Hf O O Hf Hf Hf O Hf Hf O Hf Hf O O O O O Hf O O O Hf Hf O Hf O O O Hf O Hf O O O O O O O O Hf O O O O O O Hf Hf Hf O Hf O O O O O Hg O Hg O O Hg Hg", "tags": "11100010111010010101100000010100011110001100100101010010101101101001010122221122211221111112112221212121112211112111221221111222221221212221112211111111", "positions_angstrom": [[8.605, 7.144, 10.773], [8.948, 5.704, 9.974], [4.091, 0.471, 9.88], [1.648, 9.165, 5.71], [3.771, 7.743, 5.332], [7.476, 1.032, 5.973], [0.818, 9.616, 17.222], [8.667, 5.42, 8.386], [8.373, 2.478, 14.827], [1.936, 9.663, 10.918], [7.753, 8.088, 17.071], [5.131, 8.196, 6.119], [5.839, 7.837, 15.065], [7.151, 5.95, 8.266], [3.136, 3.356, 7.275], [4.878, 3.228, 12.289], [9.757, 3.975, 6.364], [7.559, 0.2, 18.014], [4.71, 3.02, 7.247], [1.79, 8.403, 17.655], [1.786, 4.392, 9.412], [0.182, 9.459, 6.326], [2.316, 7.725, 6.028], [6.136, 0.165, 7.995], [9.752, 8.157, 5.989], [8.655, 4.036, 7.552], [6.038, 0.501, 6.436], [6.598, 1.245, 10.4], [9.465, 2.635, 5.559], [1.231, 4.347, 10.928], [4.958, 1.707, 6.309], [1.26, 6.576, 5.609], [10.224, 6.617, 6.174], [3.261, 0.148, 11.266], [4.02, 10.2, 17.933], [6.0, 4.378, 12.066], [7.598, 9.272, 13.346], [5.891, 5.716, 7.277], [1.317, 1.88, 8.577], [0.708, 3.971, 7.081], [5.484, 1.138, 9.259], [3.42, 0.514, 16.675], [0.189, 0.71, 8.736], [9.818, 6.382, 7.745], [4.202, 7.581, 10.051], [0.458, 9.828, 7.902], [9.933, 0.17, 5.61], [7.393, 3.733, 11.541], [9.016, 1.282, 6.326], [10.473, 3.358, 11.121], [6.062, 6.858, 6.103], [10.274, 0.333, 10.242], [9.345, 1.273, 7.947], [4.539, 5.926, 8.169], [7.076, 7.657, 10.427], [2.402, 7.455, 7.638], [8.495, 6.43, 12.242], [9.585, 5.311, 5.436], [0.29, 9.568, 11.116], [2.503, 4.155, 11.883], [4.741, 8.423, 7.69], [2.81, 1.57, 11.981], [3.318, 2.976, 12.638], [5.104, 2.772, 8.792], [5.54, 7.116, 10.937], [5.697, 9.625, 5.613], [1.774, 3.389, 8.146], [0.542, 5.719, 11.556], [5.662, 4.224, 6.678], [8.312, 2.821, 16.444], [3.788, 7.325, 8.445], [5.518, 5.489, 10.962], [4.384, 4.514, 22.228], [7.884, 9.766, 22.246], [6.134, 1.849, 21.131], [7.884, 0.734, 20.854], [3.888, 10.32, 15.286], [0.66, 6.006, 16.122], [6.135, 8.472, 22.616], [4.385, 3.261, 20.643], [7.888, 8.516, 20.661], [10.203, 9.984, 18.338], [5.865, 7.401, 18.851], [6.132, 5.661, 22.661], [6.13, 0.415, 22.667], [3.943, 2.061, 16.8], [2.625, 2.13, 19.08], [7.145, 7.009, 13.835], [8.479, 9.082, 18.614], [4.332, 8.843, 14.047], [9.131, 1.055, 14.655], [4.384, 0.733, 20.846], [9.1, 4.396, 12.134], [0.879, 3.09, 18.621], [4.383, 9.768, 22.243], [0.883, 0.735, 20.847], [0.884, 4.515, 22.234], [9.274, 6.957, 16.282], [4.386, 8.513, 20.66], [4.188, 3.277, 18.367], [7.882, 4.514, 22.232], [2.387, 4.401, 17.872], [2.634, 0.418, 22.664], [6.843, 2.333, 14.298], [2.714, 7.817, 14.066], [5.509, 7.628, 12.483], [2.635, 7.104, 21.14], [9.63, 3.222, 22.607], [6.003, 2.38, 18.922], [7.625, 5.943, 15.719], [6.014, 6.722, 16.936], [3.913, 8.323, 18.47], [9.637, 8.474, 22.617], [9.392, 9.661, 14.241], [6.315, 5.18, 13.45], [0.062, 9.709, 12.696], [7.884, 5.989, 20.848], [9.633, 1.852, 21.135], [4.193, 9.92, 12.353], [9.635, 7.105, 21.142], [2.636, 5.662, 22.661], [2.771, 6.788, 19.165], [10.404, 4.74, 18.486], [9.803, 7.278, 18.412], [5.289, 4.741, 17.208], [2.635, 3.222, 22.599], [0.879, 3.262, 20.65], [9.635, 0.417, 22.668], [2.634, 1.851, 21.13], [7.883, 3.262, 20.646], [4.181, 7.367, 16.813], [9.634, 5.662, 22.662], [0.885, 5.987, 20.847], [9.682, 2.036, 19.003], [0.884, 8.512, 20.66], [7.846, 2.081, 18.213], [0.884, 9.769, 22.242], [6.134, 7.104, 21.14], [6.133, 3.22, 22.6], [1.166, 6.26, 18.139], [9.077, 7.601, 14.428], [9.808, 8.267, 10.662], [4.385, 5.987, 20.843], [2.634, 8.474, 22.614], [1.736, 0.429, 16.799], [1.886, 4.606, 15.178], [9.179, 3.638, 13.956], [6.966, 0.033, 11.907], [10.363, 9.047, 15.979], [3.056, 3.224, 14.236], [5.744, 3.589, 15.491], [1.663, 6.855, 12.759]]}, "structure_after_r2SCAN": {"cell_angstrom": [10.5, 10.5, 28.0], "elements": "Si O O O O O Si Si Si O O Si O O O O Si O Si O O Si Si O O O Si O O Si O O Si Si O Si O Si O O Si Si Si O O O O O Si O O O O O O O O O Si O O O Si O Si O Si O O O Si O Hf Hf Hf O O O O O O O O O O O O Hf Hf Hf O O Hf Hf Hf O Hf Hf O Hf Hf O O O O O Hf O O O Hf Hf O Hf O O O Hf O Hf O O O O O O O O Hf O O O O O O Hf Hf Hf O Hf O O O O O Hg O Hg O O Hg Hg", "tags": "11100010111010010101100000010100011110001100100101010010101101101001010122221122211221111112112221212121112211112111221221111222221221212221112211111111", "positions_angstrom": [[8.618, 7.127, 10.758], [8.963, 5.68, 9.966], [4.106, 0.457, 9.846], [1.648, 9.165, 5.71], [3.771, 7.743, 5.332], [7.476, 1.032, 5.973], [0.876, 9.582, 17.164], [8.667, 5.42, 8.386], [8.467, 2.437, 14.776], [1.966, 9.634, 10.827], [7.816, 8.067, 17.016], [5.131, 8.196, 6.119], [5.915, 7.856, 15.03], [7.151, 5.95, 8.266], [3.136, 3.356, 7.275], [4.882, 3.197, 12.309], [9.757, 3.975, 6.364], [7.649, 0.177, 17.939], [4.71, 3.02, 7.247], [1.855, 8.374, 17.591], [1.787, 4.401, 9.402], [0.182, 9.459, 6.326], [2.316, 7.725, 6.028], [6.136, 0.165, 7.995], [9.752, 8.157, 5.989], [8.655, 4.036, 7.552], [6.038, 0.501, 6.436], [6.604, 1.242, 10.394], [9.465, 2.635, 5.559], [1.238, 4.308, 10.919], [4.958, 1.707, 6.309], [1.26, 6.576, 5.609], [10.224, 6.617, 6.174], [3.284, 0.104, 11.227], [4.064, 10.176, 17.863], [6.001, 4.346, 12.06], [7.682, 9.231, 13.271], [5.891, 5.716, 7.277], [1.317, 1.88, 8.577], [0.708, 3.971, 7.081], [5.493, 1.14, 9.254], [3.458, 0.495, 16.612], [0.189, 0.71, 8.736], [9.818, 6.382, 7.745], [4.21, 7.565, 10.048], [0.458, 9.828, 7.902], [9.933, 0.17, 5.61], [7.392, 3.714, 11.512], [9.016, 1.282, 6.326], [10.474, 3.321, 11.067], [6.062, 6.858, 6.103], [10.283, 0.311, 10.241], [9.345, 1.273, 7.947], [4.539, 5.926, 8.169], [7.086, 7.622, 10.405], [2.402, 7.455, 7.638], [8.514, 6.403, 12.215], [9.585, 5.311, 5.436], [0.331, 9.528, 11.073], [2.519, 4.094, 11.846], [4.741, 8.423, 7.69], [2.828, 1.513, 11.952], [3.317, 2.918, 12.624], [5.104, 2.772, 8.792], [5.551, 7.087, 10.928], [5.697, 9.625, 5.613], [1.774, 3.389, 8.146], [0.555, 5.666, 11.577], [5.662, 4.224, 6.678], [8.462, 2.762, 16.392], [3.788, 7.325, 8.445], [5.509, 5.462, 10.96], [4.442, 4.476, 22.169], [7.942, 9.729, 22.187], [6.191, 1.812, 21.072], [7.942, 0.697, 20.795], [3.924, 10.304, 15.219], [0.721, 5.982, 16.067], [6.193, 8.434, 22.556], [4.443, 3.223, 20.584], [7.945, 8.478, 20.602], [10.269, 9.943, 18.289], [5.926, 7.378, 18.798], [6.189, 5.623, 22.602], [6.188, 0.378, 22.608], [3.982, 2.04, 16.732], [2.68, 2.097, 19.019], [7.19, 6.975, 13.818], [8.542, 9.048, 18.562], [4.381, 8.809, 14.02], [9.216, 1.022, 14.536], [4.442, 0.696, 20.787], [9.107, 4.366, 12.083], [0.926, 3.065, 18.566], [4.441, 9.73, 22.184], [0.941, 0.697, 20.788], [0.941, 4.478, 22.175], [9.323, 6.914, 16.242], [4.444, 8.476, 20.601], [4.24, 3.23, 18.316], [7.94, 4.476, 22.173], [2.44, 4.376, 17.811], [2.692, 0.38, 22.605], [6.921, 2.302, 14.288], [2.795, 7.738, 14.052], [5.546, 7.601, 12.47], [2.693, 7.066, 21.082], [9.688, 3.184, 22.548], [6.061, 2.344, 18.848], [7.669, 5.91, 15.69], [6.063, 6.714, 16.902], [3.961, 8.304, 18.42], [9.695, 8.436, 22.558], [9.464, 9.614, 14.187], [6.345, 5.15, 13.434], [0.162, 9.623, 12.662], [7.942, 5.952, 20.789], [9.691, 1.815, 21.076], [4.206, 9.854, 12.3], [9.693, 7.067, 21.083], [2.693, 5.625, 22.602], [2.839, 6.758, 19.107], [10.449, 4.716, 18.431], [9.864, 7.254, 18.351], [5.343, 4.726, 17.16], [2.693, 3.184, 22.54], [0.937, 3.224, 20.59], [9.693, 0.379, 22.609], [2.692, 1.813, 21.071], [7.941, 3.224, 20.587], [4.242, 7.362, 16.754], [9.691, 5.624, 22.602], [0.943, 5.949, 20.788], [9.747, 1.996, 18.95], [0.942, 8.475, 20.601], [7.917, 2.051, 18.164], [0.942, 9.731, 22.183], [6.192, 7.067, 21.081], [6.19, 3.182, 22.542], [1.229, 6.229, 18.092], [9.119, 7.559, 14.391], [9.827, 8.238, 10.626], [4.443, 5.949, 20.784], [2.692, 8.437, 22.555], [1.778, 0.401, 16.728], [1.894, 4.546, 15.152], [9.243, 3.616, 13.901], [7.015, -0.016, 11.852], [10.42, 9.014, 15.924], [2.983, 3.133, 14.206], [5.884, 3.568, 15.506], [1.68, 6.792, 12.79]]}, "run_times": ["melt and quench of 2 cells with the learned potential PET-MAD, 64 runs (152 atoms): 1,968 to 5,319 s each on 4 vCPUs (AMD EPYC, Intel Xeon).", "r²SCAN relaxation, 122 runs (152 atoms): 125 to 1,780 s each on 16 vCPUs (AMD EPYC, Intel Xeon).", "HSE06 single point, 4 runs (152 atoms): 335 to 426 s each on 16 vCPUs (AMD EPYC)."]}